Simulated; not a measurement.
{"formula": "Sc5Zn2Sn", "space_group": "I4/mcm", "property": "magnetic ground state among collinear orders", "method": {"name": "r²SCAN", "program": "dft", "known_error": "On metals with no moment on V to Ni or in an f shell in our tests, it told rightly whether a magnet has a net moment or is an antiferromagnet in 4 of 7, gave moments to 7 of 18 that have no magnetic order, and made weak magnets' moments several times too large. Its competing phases and elements may have used any of our builds. Put on one zero, their energies agreed within 0.13 meV per atom in nine of ten, but about one magnetic run in fifty ended in another state."}, "notes": ["The values leave out spin–orbit coupling."], "structure": {"cell": {"a": 7.51, "c": 12.099}, "sites": [["Sc", "4c", 0, 0, 0], ["Sc", "16l", 0.1566, 0.6566, 0.1456], ["Zn", "8h", 0.3662, 0.8662, 0], ["Sn", "4a", 0, 0, 0.25]], "relaxed_in": "r²SCAN", "starting_structure": "a calculated one from the Alexandria database"}, "values": {"magnetic_order": "none", "kind_of_order_is_decided_in_this_method": true, "net_moment_μB_per_formula_unit": 0.0}, "ground_state": {"method": "r²SCAN", "program": "dft", "energy_above_hull_meV_per_atom": 17}, "notes_on_the_results": {"notes": ["No lower state came from starting with parallel spins."]}}